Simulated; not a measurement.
{"property": "core-level binding energies and their shifts (XPS)", "surface": "bare Mo(110)", "species": "pyrrole (pyrrole), adsorbed whole. 2 of its C are each bonded to 1 Mo of the surface; its N is bonded to 1 Mo of the surface; 2 of its C are each bonded to 2 Mo of the surface.", "structure_from": "r²SCAN+rVV10 in our DFT code relaxed it, after a search with a learned potential. It's the lowest structure found in which the adsorbate stays whole, and its reactions, which may lead lower, weren't searched for. In that functional it lies at -2.49 eV from the clean slab and the free adsorbate.", "series": ["Core levels after adsorption of aromatic rings on bare Mo(110), changing the ring", "Core levels after adsorption of pyrrole on the close-packed faces of bare metals, changing the metal", "Core levels after adsorption of pyrrole on the metals, nitrides and oxides that meet in selective deposition, changing the surface"], "slab": "The slab was cut from the bulk crystal, with 4 atomic layers. The lowest 2 are held at the bulk's places. Here its cell has 64 Mo, 4 C, N and 5 H in all, on 1.12 nm², which makes 0.89 of the added species per nm².", "definition": "A binding energy is the energy that takes one electron out of that atom's core shell, with the other electrons relaxed and the nuclei held, as in the main line of an X-ray photoelectron spectrum (XPS). It counts from the Fermi level. For a shift from a gas, the clean face's work function is added. A shift is this line less the other, so that a positive one is a higher binding energy. Its initial-state part is the change in the depth of the shell's Kohn–Sham level without a hole, and its final-state part is the rest, which is negative where the hole is better screened. Satellites, multiplets and vibrations are left out.", "method": "Plane-wave PAW DFT in VASP 6.6.1, in r²SCAN, RPBE and PBEsol, all on that one structure, with a cutoff of 450 eV, real-space projectors, Gaussian smearing of 0.15 eV, a Γ-centred 3×3 mesh, and the Coulomb kernel cut off across the vacuum. The PAW files are Mo_sv, C, N_GW and H. Each energy is the difference of two self-consistent total energies, with and without the hole (ΔSCF). The hole is spherical and has no spin, and the rest of the core is frozen. The runs have no spin. The electron goes to the Fermi level. Our own classical correction, for a charge and its mirror image with the calculated dipole, takes out the repulsion of the hole's periodic images. Charges are Bader's, from critic2, and count the hole's own. They're only a rough guide to a shift, since a hole makes its atom's basin swell, and the border between two atoms of one element moves easily. So a species' gain of Bader electrons overstates what the hole draws from the slab, most of all where its atom is bonded to the surface. A bond here is a distance within about 0.4 Å of the sum of two covalent radii.", "scale": "The calculation gives only differences, so each functional is made to match one measured line of each element, which no shift depends on: N 1s at 405.52 eV in NH3 gas (as given by Jana and Herbert, 2023); C 1s at 290.84 eV in CH4 gas (as given by Wang and Chong, 2025); Mo 3d5/2 at 227.9 eV from the Fermi level in molybdenum (as given by the X-Ray Data Booklet).", "known_errors": "Our lab check was on faces of metals, clean and with atoms or small molecules. r²SCAN missed 19 measured shifts of the substrate's own top atoms by 0.07 eV on average, or 20% of their mean size (RPBE by 0.06 eV and PBEsol by 0.06 eV), and by 0.1 at most, and had the right sign in 15 of the 15 of 0.2 eV or more. It missed 34 binding energies by 0.20 eV on average, or 0.05% (RPBE by 0.26 eV and PBEsol by 0.27 eV), and by 0.7 at most. In a change of those from one species or surface to another it missed by 0.29 eV, or 23% of the changes' mean size. That met our own marks. It had no case like this one, with such a species on this sort of substrate, so these values' errors may be larger. On the molecules by which we chose the PAW files, r²SCAN's shifts differed on average from those of all-electron PySCF, whose whole core relaxes, by 0.04 eV for N (1%; 8 molecules; 0.02 eV in the final-state part alone), 0.05 eV for C (1%; 10 molecules; 0.03 eV in the final-state part alone) and 0.17 eV for Mo (3%; 4 molecules; 0.04 eV in the final-state part alone). In tests on Al, Cu or Ru, a line moved by 0.02 eV on average and 0.07 at most with the holes twice as far apart, at the same coverage (6 holes, in PBEsol); by 0.01 eV on average and 0.02 at most with a finer k-mesh (6 holes, in PBEsol); by 0.04 eV on average and 0.14 at most with a cutoff of 600 eV and exact projectors (6 holes, in r²SCAN). At the top of a tall species the holes' distance moved one by 0.11 eV. No thicker slab of a metal was tested. No shift of a surface species from a free molecule was checked against measurements, and such a one also has the error of the face's vacuum level. The lines are for this coverage, and include the field of the species in the other cells. In three PBEsol tests outside metals, a quarter of the coverage moved a line by 0.14 to 0.37 eV, or 14 to 27% of the species' change to the vacuum level. A line also depends on its structure: bonds 0.02 Å shorter moved one molecule's Hf 4f by 0.22 eV.", "substrate": {"about": "Its own lines are of a hole in a supercell of 64 atoms of the bulk crystal, at the slab's calculated lattice. The scales' crystals have lattices of their own, so even a pure metal's line can differ a little from the one that sets its scale.", "binding_energy_eV": {"Mo 3d5/2": {"r²SCAN": 227.9, "RPBE": 227.9, "PBEsol": 227.9}}, "clean_face's_work_function_eV": {"r²SCAN": 4.63, "RPBE": 4.45, "PBEsol": 4.74}, "work_function_with_the_species_in_r²SCAN_eV": 3.7}, "lines": [{"line": "N 1s", "atom": "N1", "which_is": "N in pyrrole, bonded to H and 2 C, and to Mo of the surface", "atoms_like_it_with_itself": 1, "bond_lengths_ang": {"H": [1.02], "C": [1.47, 1.47], "surface Mo": [2.2]}, "height_over_the_clean_face's_outermost_heavy_atom_ang": 2.2, "binding_energy_eV": {"r²SCAN": 399.78, "RPBE": 399.81, "PBEsol": 399.93}, "shifts": [{"from": "free pyrrole's N bonded to H and 2 C", "eV": {"r²SCAN": -1.76, "RPBE": -1.83, "PBEsol": -1.58}, "initial-state_part_in_r²SCAN_eV": 1.25, "final-state_part_in_r²SCAN_eV": -3.01}], "in_r²SCAN": {"bader_charge_without_and_with_the_hole_e": [-1.22, -1.21], "species'_gain_of_bader_electrons_with_the_hole": 0.74, "correction_for_the_hole's_images_already_included_eV": -0.01}}, {"line": "C 1s", "atom": "C2", "which_is": "C in pyrrole, bonded to H, N and C, and to Mo of the surface", "atoms_like_it_with_itself": 2, "bond_lengths_ang": {"H": [1.09], "N": [1.47], "C": [1.48], "surface Mo": [2.2]}, "height_over_the_clean_face's_outermost_heavy_atom_ang": 2.1, "binding_energy_eV": {"r²SCAN": 284.75, "RPBE": 284.78, "PBEsol": 284.9}, "shifts": [{"from": "free pyrrole's C bonded to H, N and C", "eV": {"r²SCAN": -1.38, "RPBE": -1.44, "PBEsol": -1.2}, "initial-state_part_in_r²SCAN_eV": 1.72, "final-state_part_in_r²SCAN_eV": -3.1}], "in_r²SCAN": {"bader_charge_without_and_with_the_hole_e": [0.03, -0.83], "species'_gain_of_bader_electrons_with_the_hole": 0.8, "correction_for_the_hole's_images_already_included_eV": 0.0}}, {"line": "C 1s", "atom": "C3", "which_is": "C in pyrrole, bonded to H and 2 C, and to 2 Mo of the surface", "atoms_like_it_with_itself": 2, "bond_lengths_ang": {"H": [1.08], "C": [1.47, 1.48], "surface Mo": [2.39, 2.45]}, "height_over_the_clean_face's_outermost_heavy_atom_ang": 2.1, "binding_energy_eV": {"r²SCAN": 284.25, "RPBE": 284.31, "PBEsol": 284.43}, "shifts": [{"from": "free pyrrole's C bonded to H and 2 C", "eV": {"r²SCAN": -1.0, "RPBE": -1.06, "PBEsol": -0.81}, "initial-state_part_in_r²SCAN_eV": 2.22, "final-state_part_in_r²SCAN_eV": -3.22}], "in_r²SCAN": {"bader_charge_without_and_with_the_hole_e": [-0.33, -1.2], "species'_gain_of_bader_electrons_with_the_hole": 0.82, "correction_for_the_hole's_images_already_included_eV": 0.0}}, {"line": "Mo 3d5/2", "atom": "Mo4", "which_is": "surface Mo bonded to 10 Mo, and to 2 C of the species", "atoms_like_it_with_itself": 2, "bond_lengths_ang": {"Mo": "2.67 to 3.22", "species C": [2.2, 2.39]}, "height_over_the_clean_face's_outermost_heavy_atom_ang": 0.0, "binding_energy_eV": {"r²SCAN": 227.55, "RPBE": 227.56, "PBEsol": 227.55}, "shifts": [{"from": "the substrate's own line", "eV": {"r²SCAN": -0.35, "RPBE": -0.34, "PBEsol": -0.34}, "initial-state_part_in_r²SCAN_eV": -0.3, "final-state_part_in_r²SCAN_eV": -0.05}], "in_r²SCAN": {"bader_charge_without_and_with_the_hole_e": [0.26, -0.21], "correction_for_the_hole's_images_already_included_eV": 0.0}}, {"line": "Mo 3d5/2", "atom": "Mo5", "which_is": "surface Mo bonded to 10 Mo, and to 2 C of the species", "atoms_like_it_with_itself": 1, "bond_lengths_ang": {"Mo": "2.67 to 3.23", "species C": [2.45, 2.46]}, "height_over_the_clean_face's_outermost_heavy_atom_ang": 0.2, "binding_energy_eV": {"r²SCAN": 227.99, "RPBE": 227.94, "PBEsol": 227.95}, "shifts": [{"from": "the substrate's own line", "eV": {"r²SCAN": 0.09, "RPBE": 0.05, "PBEsol": 0.05}, "initial-state_part_in_r²SCAN_eV": 0.23, "final-state_part_in_r²SCAN_eV": -0.14}], "in_r²SCAN": {"bader_charge_without_and_with_the_hole_e": [0.23, -0.21], "correction_for_the_hole's_images_already_included_eV": 0.0}}, {"line": "Mo 3d5/2", "atom": "Mo6", "which_is": "surface Mo bonded to 10 Mo, and to N of the species", "atoms_like_it_with_itself": 1, "bond_lengths_ang": {"Mo": "2.67 to 3.21", "species N": [2.2]}, "height_over_the_clean_face's_outermost_heavy_atom_ang": 0.1, "binding_energy_eV": {"r²SCAN": 227.91, "RPBE": 227.88, "PBEsol": 227.88}, "shifts": [{"from": "the substrate's own line", "eV": {"r²SCAN": 0.01, "RPBE": -0.02, "PBEsol": -0.01}, "initial-state_part_in_r²SCAN_eV": 0.17, "final-state_part_in_r²SCAN_eV": -0.16}], "in_r²SCAN": {"bader_charge_without_and_with_the_hole_e": [0.29, -0.15], "correction_for_the_hole's_images_already_included_eV": 0.0}}], "agreement_of_the_functionals": {"shifts_whose_sign_they_agree_on": 4, "shifts_whose_sign_they_disagree_on": 0, "other_shifts_within_0.1_eV_of_zero_in_one_or_more": 2, "their_mean_span": "0.14 eV, or 18% of the shifts' mean size"}, "clean_face's_top_atoms'_binding_energies_in_r²SCAN_eV": ["Mo bonded to 10 Mo, 0.0 Å deep: 227.71", "Mo bonded to 14 Mo, 2.1 Å deep: 228.03"], "structure": {"about": "In Å, with z along the outward normal. The atoms with lines are numbered, and the rest of the species and the slab's nearest atoms follow.", "cell_ang": [[10.891, 0.0, 0.0], [-3.63, 10.268, 0.0], [0.0, 0.0, 20.0]], "atoms": ["N1 0.00 0.00 0.00", "C2 1.39 0.46 -0.12", "C3 2.28 -0.72 -0.10", "Mo4 0.29 -2.18 -2.19", "Mo5 2.95 -2.09 -2.03", "Mo6 -0.65 0.46 -2.06", "C 1.43 -1.92 -0.10", "C 0.01 -1.46 -0.13", "H 1.69 -2.78 0.50", "H 3.18 -0.69 0.50", "H 1.62 1.31 0.52", "H -0.50 0.35 0.81", "H -0.71 -1.96 0.51", "Mo 2.15 0.45 -2.18", "Mo -0.62 -3.45 -4.35", "Mo -3.32 0.42 -2.18", "Mo -1.50 2.99 -2.18", "Mo 1.21 -0.85 -4.32", "Mo 1.23 -4.74 -2.21", "Mo -2.45 -2.14 -2.18", "Mo -1.50 -0.86 -4.31", "Mo 0.31 1.71 -4.31", "Mo 2.12 -3.43 -4.33", "Mo 3.94 -0.86 -4.33", "Mo 3.92 -4.70 -2.19", "Mo 5.73 -2.13 -2.19", "Mo -2.40 1.70 -4.32", "Mo -1.52 -4.72 -2.21", "Mo 1.20 3.02 -2.18", "Mo 4.88 0.42 -2.21", "Mo 4.82 -3.41 -4.30"]}, "run_times": ["the ground state of a slab in VASP, in PBEsol and then RPBE and then r²SCAN (74 atoms): 2,756 s on 16 vCPUs (AMD EPYC).", "a core hole of a slab in VASP, in PBEsol and then RPBE and then r²SCAN, 6 runs (74 atoms): 2,313 to 5,445 s each on 16 vCPUs (AMD EPYC, Intel Xeon)."]}